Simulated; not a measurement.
{"formula": "Fe2Co5Si", "space_group": "Pbam", "property": "Bader charges", "method": {"name": "r²SCAN, with Bader's analysis of the density", "program": "our DFT code", "known_error": "In our tests on over 100 crystals, our DFT code's and VASP's mean charges of an element differed by 0.01 e in the median, and by about 0.3 e at most, in perchlorates, where our DFT code's match a calculation with all the electrons."}, "notes": ["Sites are numbered by element in the order of the structure's list, and are given only where an element's atoms differ by 0.05 e or more.", "A Bader charge is not an oxidation state: in a salt it's usually smaller, and in an alloy it also counts how the atoms share the space.", "Our own script averages the atoms' charges, and gives any maximum of the density on a bond between two like atoms of a non-metal or metalloid to those atoms.", "Electrons between the atoms, as in an electride, count as an atom's unless the density has a maximum there.", "The remaining notes are on the crystal's structure and ground state.", "r²SCAN puts the magnetic metals Cr, Fe and Co too low in energy beside many of their compounds, so one that has been made can seem unstable, most of all where that element is among its competing phases.", "r²SCAN can give a metal moments that are too large, or that the real one lacks, and can choose the wrong order."], "structure": {"cell": {"a": 4.817, "b": 9.442, "c": 3.862}, "sites": [["Fe", "4g", 0.1679, 0.1293, 0], ["Co", "2b", 0, 0, 0.5], ["Co", "4g", 0.173, 0.3859, 0], ["Co", "4h", 0.1292, 0.7459, 0.5], ["Si", "2d", 0, 0.5, 0.5]], "relaxed_in": "r²SCAN", "starting_structure": "a calculated one from the Alexandria database"}, "values": {"mean_charges_e": {"Fe": 0.37, "Co": -0.19, "Si": 0.2}, "charges_of_unlike_sites_e": {"Co1": -0.22, "Co2": -0.26, "Co3": -0.1}, "mean_basin_volumes_Å3": {"Fe": 10.2, "Co": 11.2, "Si": 11.4}}, "ground_state": {"method": "r²SCAN", "program": "our DFT code", "energy_above_hull_meV_per_atom": 91, "magnetic_order": "ferromagnetic"}, "run_times": {"this_property": ["Our DFT code, r²SCAN single point with Bader charges (16 atoms, 504 k-points, spin-polarised): 65 s on 16 vCPUs (AMD EPYC)."]}}